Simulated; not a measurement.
{"title": "On amorphous HfOF₂, one Hf atom takes 1 py", "sort": "ligand addition", "process": "A model of a step in thermal atomic layer etching. Materials and reagents are varied systematically, so this pair needn't be a known or workable etch.", "surface": "amorphous HfOF₂. The reacting atom is one of the top Hf atoms, chosen for its bonds to F. As prepared it has 6 F as neighbours, of which 1 F is terminal. But the starting surface here is a rebuilt form that a search found, 0.24 eV below the prepared one in r²SCAN+rVV10, in which the Hf atom has moved 2.1 Å and has 6 F and 1 O as neighbours.", "notation": "Each energy is that of its equation's right side less the left, so it's negative where energy is released. What isn't in square brackets is a gas. py is pyridine.", "series": [{"series": "On fluorides and fluorinated surfaces, a metal atom takes 1 py", "what_changes": "the surface", "here": "amorphous HfOF₂"}, {"series": "On amorphous HfOF₂, one Hf atom takes 1 of a neutral base", "what_changes": "the ligand", "here": "py"}, {"series": "On amorphous HfOF₂, one Hf atom takes one py after another", "what_changes": "their number", "here": 1}], "method": {"slab": "The slab is the lowest of 16 melts that were quenched within about 25 ps by the learned potential PET-MAD with D3(BJ). Both its sides were relaxed in r²SCAN+rVV10 before its lowest atoms were held. For this record DFT relaxed all but the 36 held atoms of the slab's 104 (Hf₂₆O₂₆F₅₂), in a periodic cell of 11.80 by 11.80 Å at 90° (1.39 nm²) that is 32.5 Å high.", "dft": "Plane-wave PAW DFT in our DFT code, with a cutoff of 570 eV (around which the plane waves fade out), the Γ point alone, Gaussian smearing of 0.02 eV and a dipole correction. Each gas is one molecule in a box, at the same cutoff. Structures were converged on r²SCAN+rVV10's own forces, to 0.03 eV/Å unless a doubt says otherwise, by our optimiser, in which a learned potential only chooses the next point. Each energy is then a single point with a search for lower electronic states, magnetic ones included. The values in HSE06-D3(BJ), rev-vdW-DF2, RPBE and ωB97M-V are such single points on r²SCAN+rVV10's structures, and not those methods' own minima or saddles. RPBE has no dispersion term, so can put a state that dispersion binds, as it does a large adsorbed molecule, far too high.", "search": "Each changed surface was searched with the potential PET-MAD-S 1.6, learned from r²SCAN without spin, with D3(BJ) added, in 144 to 624 relaxations from random starts, short hot dynamics, ligands placed anew and hops of anions. Only forms in which every ligand is whole and bonded to the reacting atom, and no other metal atom has moved by over 1.6 Å, were counted. Those counts include a deeper search, from new starts and with more moves of anions, for the surface without its Hf atom and 4 F. The vacancy was also searched without the limit on moves, which gained 0.1 eV at most. More starts were then made from these states' forms and their relatives' (with other ligands, or more or fewer, on this slab or a like one), and most were first relaxed and ranked with a second learned potential. Such a start led DFT to the given form of [the starting surface] and [the surface with 1 py on its Hf atom]. This record's counts and times leave out that ranking, and the starts that weren't kept. Molecules' shapes and spins were searched with the learned potential OrbMol-v2. DFT relaxed the lowest one or few of each, and its own lowest is given. A lower form may exist."}, "known_errors": ["This sort of step hasn't been checked against measurements on surfaces.", "A search with twice the effort and another seed led DFT to a form of one of the changed surfaces over 0.1 eV lower in 11 of 46 repeated cases (by up to 1.33 eV). Those repeats were made without any deeper search. On halides, slabs with 1.5 to 2.1 times the atoms changed 12 cases' energies by 0.076 eV on average (2.1% of their mean size), and by at most 0.22. VASP, on the same structures and where it found the same total moments, changed 26 cases' energies by 0.035 eV on average (1.3% of their mean size), and by at most 0.18. A finer k-mesh changed 24 cases' energies by 0.007 eV on average (0.2% of their mean size), and by at most 0.08.", "With two or more ligands on the atom, one search alone can miss a far lower form. ", "Molecules and crystals passed our check of the changes between like cases, against measured or tabulated enthalpies, which include the vibrations that these energies lack. r²SCAN+rVV10's mean errors, with their shares of the enthalpies' mean size, were 0.17 eV (5%) for 19 sublimations of halides, 0.10 eV (9%) for 13 gaseous dimers and adducts, 0.31 eV (33%) for 9 gas reactions that each exchange two to four F for Cl (half of it from InF₃ alone) and 0.33 eV (35%) for 4 reactions that form gaseous acetylacetonates. In the first two groups its values mostly lie above the enthalpies. On r²SCAN+rVV10's structures the four shares were 4, 8, 50 and 52% in HSE06-D3(BJ); 11, 10, 39 and 46% in rev-vdW-DF2; 43, 42, 41 and 53% in RPBE; 4, 5, 35 and 24% in ωB97M-V.", "Energies are electronic ones, extrapolated to no smearing, with no zero-point, thermal or entropy terms and no spin–orbit coupling. They hold for this slab and coverage, and the slab's size wasn't varied for this case.", "These are differences between minima. No barrier was calculated, nor any decomposition of the ligands, and each gas is the one written molecule, though some would condense or form larger ones."], "doubts": ["An amorphous surface has many unlike sites, and this is one site of one small model."], "values": [{"quantity": "energy to take up the last ligand", "definition": "[the starting surface] + pyridine → [the surface with 1 py on its Hf atom]", "eV": {"r²SCAN+rVV10": -1.6, "HSE06-D3(BJ)": -1.51, "rev-vdW-DF2": -1.38, "RPBE": -0.5, "ωB97M-V": -1.56}, "agreement": "The 4 methods with dispersion agree on the sign, and span 0.22 eV, or 14% of r²SCAN+rVV10's value. RPBE, without dispersion, has the same sign as r²SCAN+rVV10."}, {"quantity": "energy for the atom to leave with its ligands", "definition": "[the surface with 1 py on its Hf atom] → [the surface without its Hf atom and 4 F] + HfF₄(py)", "eV": {"r²SCAN+rVV10": 3.59, "HSE06-D3(BJ)": 3.04, "rev-vdW-DF2": 2.57, "RPBE": 0.02, "ωB97M-V": 3.66}, "agreement": "The 4 methods with dispersion agree on the sign, and span 1.09 eV, or 30% of r²SCAN+rVV10's value."}, {"quantity": "energy for the atom to leave as its plain halide", "definition": "[the starting surface] → [the surface without its Hf atom and 4 F] + HfF₄", "eV": {"r²SCAN+rVV10": 3.19, "HSE06-D3(BJ)": 2.64, "rev-vdW-DF2": 2.25, "ωB97M-V": 3.29}}, {"quantity": "energy of the whole removal from this site", "definition": "[the starting surface] + pyridine → [the surface without its Hf atom and 4 F] + HfF₄(py)", "eV": {"r²SCAN+rVV10": 1.99, "HSE06-D3(BJ)": 1.52, "rev-vdW-DF2": 1.19, "ωB97M-V": 2.1}}], "notes": ["With 1 py, 1 of the surface's own F has gone to a new site, and that state's energy includes this, on which the methods can differ much."], "states": {"about": "All of these are r²SCAN+rVV10's, unless a key names another method. An atom's number is its place in the cell, and a bonded neighbour is any atom within about 1.3 times the sum of the covalent radii. A slab's gap and edges are those of the whole thin slab at its k-points, surface states and underside included, so they aren't the material's own. Where a molecule has no bound empty level, its LUMO is a state of its box. The dipole is the whole cell's, and is positive where its positive end is on top. Numbers differ from state to state. Positions are those of the reacting atom, its ligands and their bonded neighbours, or of the atoms around a vacancy, with the vacuum along +z.", "each": [{"state": "the starting surface", "formula": "Hf₂₆O₂₆F₅₂", "other_starts_relaxed_by_dft_lie_higher_by_eV": [0.24], "bonded_neighbours_Å": {"Hf59": "F48 1.88, F13 2.02, F25 2.12, F28 2.12, F46 2.13, F42 2.18, O89 2.20"}, "bonds_that_tie_it_to_the_surface_Å": {"Hf59": [2.02, 2.12, 2.12, 2.13, 2.18, 2.2]}, "bader_charges_e": {"Hf59": 2.86}, "gap_eV": {"r²SCAN+rVV10": 4.99, "HSE06-D3(BJ)": 6.2}, "band_edges_from_the_vacuum_eV": {"r²SCAN+rVV10": {"highest_filled": -8.75, "lowest_empty": -3.75}, "HSE06-D3(BJ)": {"highest_filled": -9.54, "lowest_empty": -3.34}}, "dipole_e_Å": -0.16, "positions_Å": "F13 4.50 -0.51 15.27; F25 7.27 -3.07 15.65; F28 6.74 0.88 15.06; F42 4.94 -2.58 16.37; F46 8.11 -1.32 14.35; F48 6.92 -0.79 17.37; Hf59 6.40 -1.14 15.60; O89 5.67 -2.30 13.86"}, {"state": "the surface with 1 py on its Hf atom", "formula": "Hf₂₆C₅H₅NO₂₆F₅₂", "other_starts_relaxed_by_dft_lie_higher_by_eV": [0.45, 0.65, 0.69], "bonded_neighbours_Å": {"Hf59": "F13 2.01, F28 2.07, F46 2.08, F25 2.14, F48 2.15, O89 2.04, N105 2.27"}, "bonds_that_tie_it_to_the_surface_Å": {"Hf59": [2.01, 2.04, 2.07, 2.08, 2.14, 2.15]}, "ligands'_bonds_to_metal_atoms_Å": ["py: N105–Hf59 2.27"], "bader_charges_e": {"Hf59": 2.82, "N105": -1.39, "sum over the ligands": 0.17}, "gap_eV": {"r²SCAN+rVV10": 4.09, "HSE06-D3(BJ)": 5.23}, "band_edges_from_the_vacuum_eV": {"r²SCAN+rVV10": {"highest_filled": -7.1, "lowest_empty": -3.01}, "HSE06-D3(BJ)": {"highest_filled": -7.87, "lowest_empty": -2.64}}, "dipole_e_Å": 1.11, "positions_Å": "F13 4.43 -0.46 15.23; F25 7.28 -2.98 15.61; F28 6.73 0.93 15.09; F46 8.07 -1.27 14.23; F48 4.99 -2.42 16.40; Hf59 6.34 -1.08 15.37; O89 5.65 -2.29 13.87; N105 7.56 -0.84 17.27; C106 7.61 -1.82 18.19; C107 8.57 -1.86 19.17; C108 9.54 -0.87 19.21; C109 9.50 0.15 18.27; C110 8.49 0.14 17.32; H111 6.86 -2.60 18.09; H112 8.58 -2.68 19.88; H113 10.33 -0.90 19.95; H114 10.24 0.94 18.25; H115 8.43 0.91 16.56"}, {"state": "pyridine", "formula": "C₅H₅N", "bader_charges_e": {"N1": -1.24}}, {"state": "the surface without its Hf atom and 4 F", "formula": "Hf₂₅O₂₆F₄₈", "other_starts_relaxed_by_dft_lie_higher_by_eV": [0.02, 0.18, 0.25, 0.31], "bonded_neighbours_Å": {"O84": "Hf52 2.00, Hf49 2.10, Hf50 2.25", "F23": "Hf49 1.91", "Hf52": "F45 1.90, F11 2.25, O84 2.00, O91 2.01, O81 2.18, O86 2.30", "F26": "Hf61 1.88", "Hf49": "F23 1.91, F5 2.12, O99 2.01, O85 2.07, O84 2.10, O98 2.19", "Hf61": "F26 1.88, F47 2.04, F34 2.06, F6 2.07, F33 2.09, F9 2.13, F17 2.20", "F44": "Hf70 1.89", "Hf54": "O81 2.01, O96 2.01, O99 2.02, O94 2.08, F24 2.04, F36 2.16"}, "gap_eV": {"r²SCAN+rVV10": 5.14, "HSE06-D3(BJ)": 6.32}, "dipole_e_Å": -0.27, "positions_Å": "F23 4.69 -2.60 16.43; F26 7.35 1.70 15.04; F44 -0.54 -2.48 16.90; Hf49 3.75 -2.59 14.77; Hf52 7.45 -3.10 13.52; Hf54 4.78 -5.40 12.50; Hf61 6.44 1.83 13.40; O84 5.61 -2.37 13.82"}, {"state": "HfF₄(py)", "formula": "HfC₅H₅NF₄", "other_starts_relaxed_by_dft_lie_higher_by_eV": [0.0], "bonded_neighbours_Å": {"Hf1": "F4 1.90, F2 1.91, F3 1.91, F5 1.91, N6 2.40"}, "bader_charges_e": {"Hf1": 2.79, "F2": -0.72, "F3": -0.72, "F4": -0.71, "F5": -0.72, "N6": -1.35}, "homo_lumo_gap_eV": {"r²SCAN+rVV10": 4.95, "HSE06-D3(BJ)": 5.74}, "positions_Å": "Hf1 7.69 11.34 7.00; F2 6.86 12.77 6.05; F3 6.42 9.96 6.58; F4 9.35 11.23 6.07; F5 7.75 12.17 8.72; N6 8.61 9.54 8.29; C7 8.48 8.27 7.87; C8 9.09 7.21 8.51; C9 9.86 7.47 9.64; C10 9.99 8.78 10.08; C11 9.35 9.78 9.38; H12 7.86 8.12 7.00; H13 8.96 6.21 8.14; H14 10.36 6.66 10.16; H15 10.58 9.02 10.95; H16 9.41 10.82 9.69"}, {"state": "HfF₄", "formula": "HfF₄", "bonded_neighbours_Å": {"Hf1": "F5 1.89, F2 1.89, F4 1.89, F3 1.89"}, "bader_charges_e": {"Hf1": 2.78, "F5": -0.69}}]}, "run_times": ["r²SCAN+rVV10 relaxation in our DFT code, with the learned potential PET-MAD choosing the steps, 18 runs (99 to 115 atoms): 48 to 450 s each on 16 vCPUs (AMD EPYC, Intel Xeon, Intel Xeon 6975P-C).", "r²SCAN+rVV10 single point in our DFT code, with a search for lower electronic states, 18 runs (99 to 115 atoms): 113 to 703 s each on 16 vCPUs (AMD EPYC, AMD EPYC 9755, Intel Xeon, Intel Xeon 6975P-C, Intel Xeon Platinum 8488C).", "search for low forms with the learned potential PET-MAD and D3(BJ), 5 runs (99 to 115 atoms): 1,568 to 4,129 s each on 16 vCPUs (AMD EPYC, Intel Xeon).", "search for low forms with the learned potential PET-MAD and D3(BJ) (104 atoms): 1,740 s on 32 vCPUs (AMD EPYC).", "rev-vdW-DF2 single point in our DFT code, with a search for lower electronic states, 4 runs (99 to 115 atoms): 53 to 203 s each on 16 vCPUs (AMD EPYC, AMD EPYC 9755).", "RPBE single point in our DFT code, with a search for lower electronic states, 4 runs (99 to 115 atoms): 50 to 143 s each on 16 vCPUs (AMD EPYC, AMD EPYC 9755, Intel Xeon).", "HSE06-D3(BJ) single point in our DFT code, with a search for lower electronic states, 2 runs (104 to 115 atoms): 24 to 31 s each on one H100.", "ωB97M-V single point in our DFT code, with a search for lower electronic states, 2 runs (104 to 115 atoms): 55 to 75 s each on one H100.", "search for a molecule's low forms with the learned potential OrbMol-v2, 3 runs (5 to 16 atoms): 16 to 45 s each on 8 vCPUs (Intel Xeon).", "r²SCAN+rVV10 relaxation of a molecule in our DFT code, with the learned potential OrbMol-v2 choosing the steps, 4 runs (5 to 16 atoms): 21 to 208 s each on 16 vCPUs (AMD EPYC).", "r²SCAN+rVV10 single point of a molecule in our DFT code, with a search for lower electronic states, 2 runs (5 to 11 atoms): 57 to 74 s each on 8 vCPUs (AMD EPYC).", "rev-vdW-DF2 single point of a molecule in our DFT code, with a search for lower electronic states, 2 runs (5 to 11 atoms): 22 to 30 s each on 8 vCPUs (AMD EPYC).", "RPBE single point of a molecule in our DFT code, with a search for lower electronic states, 2 runs (5 to 11 atoms): 11 to 16 s each on 8 vCPUs (AMD EPYC).", "HSE06-D3(BJ) single point of a molecule in our DFT code, with a search for lower electronic states (11 atoms): 37 s on 8 vCPUs (AMD EPYC).", "ωB97M-V single point of a molecule in our DFT code, with a search for lower electronic states (11 atoms): 92 s on 8 vCPUs (AMD EPYC).", "HSE06-D3(BJ) single point in our DFT code, with a search for lower electronic states, 2 runs (99 atoms): 599 to 848 s each on 16 vCPUs (AMD EPYC, Intel Xeon).", "ωB97M-V single point in our DFT code, with a search for lower electronic states, 2 runs (99 atoms): 1,665 to 1,842 s each on 16 vCPUs (AMD EPYC).", "r²SCAN+rVV10 single point of a molecule in our DFT code, with a search for lower electronic states, 2 runs (16 atoms): 130 to 175 s each on 16 vCPUs (AMD EPYC 9755, Intel Xeon).", "rev-vdW-DF2 single point of a molecule in our DFT code, with a search for lower electronic states (16 atoms): 71 s on 16 vCPUs (AMD EPYC 9755).", "RPBE single point of a molecule in our DFT code, with a search for lower electronic states (16 atoms): 45 s on 16 vCPUs (AMD EPYC 9755).", "HSE06-D3(BJ) single point of a molecule in our DFT code, with a search for lower electronic states (16 atoms): 81 s on 16 vCPUs (Intel Xeon).", "ωB97M-V single point of a molecule in our DFT code, with a search for lower electronic states (16 atoms): 221 s on 16 vCPUs (AMD EPYC).", "HSE06-D3(BJ) single point of a molecule in our DFT code, with a search for lower electronic states (5 atoms): 11 s on one H200.", "ωB97M-V single point of a molecule in our DFT code, with a search for lower electronic states (5 atoms): 17 s on one H100."]}